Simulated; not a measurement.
{"formula": "SrAmVO4", "space_group": "I4mm", "property": "orbital make-up of the electronic states", "method": {"name": "r²SCAN+U (U = 1 eV on V), with Löwdin's projections of the states", "program": "our DFT code", "known_error": "In our tests on eleven compounds of Cr to Ni, VASP's U, which acts on other orbitals than our DFT code's, gave the d states 1 to 9 points more of the valence edge, in one made the lowest empty state another band's, and moved the d states' centre up by up to 0.4 eV and the anion's p down by up to 0.6 in the five where those were compared, while another choice of orbitals often changes a share by 10 to 60% of itself."}, "notes": ["Our DFT code projects the states on free atoms' orbitals, made orthogonal by Löwdin's method, and our own script averages over energy, so counts and shares are approximate.", "A shell's centre is the mean energy of the middle 80% of its filled states, over all its element's atoms, and its marks are the means around their 10% and 90% points. Its count includes its share of the bonds, so a formally empty shell has one too.", "What a shell has below the lowest energy that is counted, as in the 2s bands of N, O and F, is left out, so its count can be short.", "Energies are from the Fermi level, and states are counted down to −12 eV. A shell may have gaps between its marks, so its centre is a mean and needn't be a level. Weight in a distant band can pull a mark far out, and the centre too.", "The U lowers the filled states of the shell that it acts on and raises the empty ones, so these figures depend on its size.", "In reality the 5f states of Am are much changed by spin–orbit coupling and by correlation, which are left out, so their figures are only a rough guide.", "Densities of states are of both spins, and are converged to about 5%, except beside narrow peaks and in dips. Those at the Fermi level are averaged over about 0.1 eV, so beside a steep edge they take in its tail.", "The rest of the states lies in shells that aren't named, such as most elements' outer s, or in no orbital, as between the atoms. Most metals' empty p shells aren't projected on, so their neighbours' counts and shares take in part of that weight.", "The empty d shell of Sr is projected on for the shares, and not for the counts.", "The d shells of Sr and Am are wide enough to take in part of the neighbours' states, so their weight in the filled states and at the Fermi level can be too high.", "The remaining notes are on the crystal's structure and ground state.", "Nearly all the compounds of Am from which the hull is built are copies of like elements' compounds, so a missing competing phase is likelier than usual.", "A partly filled 5f shell has several states in r²SCAN, and a calculation can end in one that is up to 0.1 eV per atom above the lowest, with another gap and another ranking of the magnetic orders. In our tests against measurement, r²SCAN bound trivalent americium too weakly, by about 0.8 eV for each Am atom, and tetravalent by 0.4. So it can make americium divalent where it really isn't.", "The ground state's moments on americium are the spins alone, without the orbital moments that spin–orbit coupling brings. In trivalent americium, the usual kind, the orbital moment cancels the spin, so americium may really have no moment.", "r²SCAN puts the filled 5f levels of americium too high and the empty ones too low, which can close a gap, and then makes its magnetic order unreliable.", "r²SCAN+U can choose the wrong magnetic order, or give one to a crystal that really has none."], "caution": "The crystal's structure or ground state is in some doubt; see the notes after the results.", "values": {"filled_shells": {"Am 6d": {"electrons_per_atom": 1.1, "centre_eV": -4.58, "lower_mark_eV": -6.4, "upper_mark_eV": -2.1}, "Am 5f": {"electrons_per_atom": 6.5, "centre_eV": -0.62, "lower_mark_eV": -1.8, "upper_mark_eV": -0.2}, "V 3d": {"electrons_per_atom": 3.1, "centre_eV": -3.52, "lower_mark_eV": -6.7, "upper_mark_eV": -0.3}, "O 2p": {"electrons_per_atom": 5.0, "centre_eV": -4.46, "lower_mark_eV": -6.5, "upper_mark_eV": -3.1}}, "states_at_the_fermi_level_per_eV_per_atom": 0.59, "mean_states_per_eV_per_atom_in_ranges_from_the_fermi_level": {"−1.5 to 0 eV": 0.76, "−0.3 to 0 eV": 0.86, "0 to 0.3 eV": 0.53, "0 to 1.5 eV": 0.2}, "shares_at_the_fermi_level_percent": {"Am 5f": 62, "V 3d": 22, "O 2p": 13, "Am 6d": 1, "Sr 4d": 1, "the rest": 1}, "states_at_the_fermi_level_per_eV_per_atom_of_its_element": {"Sr 4d": 0.029, "Am 6d": 0.053, "Am 5f": 2.55, "V 3d": 0.91, "O 2p": 0.13}}, "structure": {"cell": {"a": 3.818, "c": 12.549}, "sites": [["Sr", "2a", 0, 0, 0], ["Am", "2a", 0, 0, 0.2901], ["V", "2a", 0, 0, 0.6433], ["O", "2a", 0, 0, 0.477], ["O", "2a", 0, 0, 0.8076], ["O", "4b", 0, 0.5, 0.1494]], "relaxed_in": "r²SCAN+U (U = 1 eV on V)", "starting_structure": "a calculated one, made by putting other elements into a structure from the Materials Project or the Crystallography Open Database, with its cell estimated from like compounds, by learned potentials and a fit to DFT's volumes"}, "ground_state": {"method": "r²SCAN+U", "program": "our DFT code", "energy_above_hull_meV_per_atom": 6, "magnetic_order": "ferromagnetic"}, "notes_on_the_results": {"notes": ["Within 1.5 eV of the Fermi level the density of states, per eV and atom and averaged over about 0.1 eV, is highest (1.58) at −0.65 eV. It stays above half of that from −0.93 to −0.12 eV. Unaveraged, it is under 0.002, as in a gap or a very light band, from about −2.68 to −1.43 eV.", "The remaining notes are on the crystal's structure and ground state.", "The V ions lie on a symmetry axis and, by a rough count from the net moment, may have their d level partly filled. Uniform strains that split it led to no clearly lower state, but no run started from a Jahn–Teller distortion that alternates from ion to ion. So r²SCAN+U could have missed a gap that needs such a distortion, or an order of the orbitals or charges.", "The electrons with a U may settle in several states, and this is the lowest that a search found in this cell.", "The crystal comes out as a metal with its U, which suits insulators: a U favours moments, and an order of charges or orbitals that would open a gap can be missed."]}, "run_times": {"this_property": ["Our DFT code, r²SCAN+U single point with density of states, 2 runs (7 atoms, 10×10×10 k-mesh, 18×18×18 k-mesh for the density of states, spin-polarised): 84 s to 2.1 min each on 16 vCPUs (Intel Xeon).", "Of these, the runs added for the analysis of the shells (methods run: r²SCAN+U) used 22 vCPU-minutes.", "Of these, the runs added for the analysis of the Fermi level (methods run: r²SCAN+U) used 34 vCPU-minutes.", "A calculation may also rest on runs that weren't added for it."]}}